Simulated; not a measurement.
{"formula": "KH2PO4", "space_group": "P-1", "property": "relaxed structure and formation energy", "method": {"name": "r²SCAN", "program": "dft", "known_error": "On oxides and halides in our tests, it missed measured formation enthalpies by 0.07 eV per atom and volumes by 1% on average. Its competing phases and elements may have used one too. Put on one zero, their energies agreed within 0.13 meV per atom in nine of ten, but about one magnetic run in fifty ended in another state."}, "notes": ["A learned potential took the relaxation's first steps, and DFT finished it. No distortion of lower symmetry was looked for, except any that an order of spins or orbitals brings, so the crystal may be unstable against one.", "The hull is built from a list of measured and predicted phases of these elements, in the same method. Most of those were relaxed by a learned potential and then loosely by DFT, which in a few left the potential's cell as it was.", "The formation energy leaves out zero-point energy, which matters with so much hydrogen.", "A label such as K1 counts that element's sites, in the structure's order.", "The formation energy is relative to bcc K, H₂ molecules, black P (measured enthalpies usually start from red P or else from white P, which lies higher) and O₂ molecules.", "The gap in r²SCAN is typically 20 to 30% too narrow, by our tests."], "values": {"formation_energy_eV_per_atom": -1.957, "energy_above_hull_meV_per_atom": 7, "cohesive_energy_eV_per_atom": 4.49, "band_gap_eV": 5.99, "gap_is_direct": true, "least_direct_gap_eV": 5.99, "density_g_per_cm3": 2.33, "volume_Å3_per_atom": 12.14, "magnetic_order": "none", "dimensions_of_bonding": 3, "is_polar": false, "nearest_neighbours_Å": {"H–O": 1.0, "P–O": 1.5, "K–O": 2.67}, "neighbours": {"K1": "9 O at 2.67 to 3.36 Å [2 more O at 3.89 to 3.98 Å]", "K2": "8 O at 2.71 to 3.21 Å [1 more O at 3.40 Å]", "H1 and H2": "2 O at 1.20 Å (180° apart)", "H3": "1 O at 1.00 Å, facing 1 O at 1.57 Å (O–H···O 174°)", "H4 and H5": "1 O at 1.03 Å, facing 1 O at 1.48 to 1.50 Å (O–H···O 173 to 176°)", "P1 and P2": "4 O at 1.50 to 1.60 Å", "O1": "1 P at 1.50 Å and 3 K (1 at 2.67, 1 at 2.75 and 1 at 2.77 Å)", "O2 and O8": "1 H at 1.20 Å, 1 P at 1.54 to 1.55 Å and 2 K at 2.79 to 2.96 Å", "O3": "2 H at 1.48 and 1.50 Å (bonded to other atoms), 1 P at 1.55 Å and 2 K at 3.06 and 3.21 Å", "O4 and O7": "1 H at 1.00 to 1.03 Å, 1 P at 1.57 to 1.60 Å and 2 K at 2.79 to 3.03 Å", "O5": "1 P at 1.50 Å and 2 K at 2.71 and 2.76 Å", "O6": "1 H at 1.03 Å, 1 P at 1.57 Å and 2 K at 2.77 and 3.36 Å"}, "shortest_distances_of_other_pairs_Å": {"K–P": 3.38, "K–K": 3.97}, "lowest_mixture_of_other_formulas": [{"formula": "K4(H2P2O7)2·H2O", "space_group": "C2/c", "share_of_atoms": 0.906, "formation_energy_eV_per_atom": -2.033, "structure_is_from": "the Materials Project"}, {"formula": "H2O", "space_group": "Cmc2_1", "share_of_atoms": 0.094, "formation_energy_eV_per_atom": -1.045, "structure_is_from": "the Materials Project"}], "energy_above_that_mixture_meV_per_atom": -16}, "measured": ["Measured on KH2PO4 (tetragonal paraelectric, I-42d): band gap 7.6 eV.", "Measured on KH2PO4 (I-42d): band gap 7.0 eV (298 K).", "Measured on KH2PO4 (I-42d): density 2.34 g/cm³ (single crystal).", "Measured on KH2PO4 (tetragonal, I-42d): density 2.338 g/cm³ (single crystal).", "Measured on KH2PO4 (phase not stated): density 2.338 g/cm³ (tetragonal).", "Measured on KH2PO4 (I-42d): formation enthalpy -1568.3 kJ/mol, or -2.0318 eV/atom (298 K).", "Measured on KH2PO4 (I-42d): formation enthalpy -1568.3 kJ/mol (298 K).", "Measured on KH2PO4 (I-42d): formation enthalpy -362.7 kcal/mol (298 K).", "Measured on KH2PO4 (I-42d): optical gap 7.0 eV (approximate one-photon absorption edge).", "Measured on KPH2O4 (Fdd2): volume 11.85 Å³/atom (diffraction)."], "structure": {"cell": {"a": 7.127, "b": 7.342, "c": 7.441, "alpha": 88.03, "beta": 86.87, "gamma": 87.86}, "sites": [["K", "2i", 0.0704, 0.3204, 0.6922], ["K", "2i", 0.3576, 0.252, 0.2044], ["H", "1a", 0, 0, 0], ["H", "1h", 0.5, 0.5, 0.5], ["H", "2i", 0.2715, 0.6287, 0.0058], ["H", "2i", 0.2812, 0.9161, 0.5165], ["H", "2i", 0.3535, 0.066, 0.7987], ["P", "2i", 0.1153, 0.7762, 0.7939], ["P", "2i", 0.4263, 0.7464, 0.3036], ["O", "2i", 0.0072, 0.6909, 0.6539], ["O", "2i", 0.0108, 0.1545, 0.0449], ["O", "2i", 0.239, 0.9311, 0.7147], ["O", "2i", 0.2529, 0.6201, 0.8735], ["O", "2i", 0.3052, 0.6192, 0.2126], ["O", "2i", 0.3111, 0.9159, 0.3796], ["O", "2i", 0.4324, 0.1684, 0.8433], ["O", "2i", 0.4635, 0.3455, 0.5441]], "relaxed_in": "r²SCAN", "before_relaxation": {"source": "a calculated one from the Materials Project", "space_group": "P-1", "cell": {"a": 7.07, "b": 7.305, "c": 7.391, "alpha": 88.08, "beta": 86.93, "gamma": 87.8}, "sites": [["K", "2i", 0.0699, 0.3204, 0.6941], ["K", "2i", 0.3602, 0.2516, 0.2044], ["H", "1a", 0, 0, 0], ["H", "1h", 0.5, 0.5, 0.5], ["H", "2i", 0.2743, 0.6273, 0.0053], ["H", "2i", 0.2776, 0.9176, 0.5153], ["H", "2i", 0.3485, 0.063, 0.7973], ["P", "2i", 0.1136, 0.7752, 0.7922], ["P", "2i", 0.4273, 0.7476, 0.3008], ["O", "2i", 0.0041, 0.6901, 0.6523], ["O", "2i", 0.0119, 0.1548, 0.0455], ["O", "2i", 0.236, 0.9316, 0.7118], ["O", "2i", 0.2535, 0.6206, 0.871], ["O", "2i", 0.3084, 0.6197, 0.2065], ["O", "2i", 0.3084, 0.9152, 0.377], ["O", "2i", 0.4292, 0.1658, 0.8434], ["O", "2i", 0.4641, 0.3451, 0.5453]]}}, "notes_on_the_results": {"notes": ["Its formula gives only the ratio of its atoms. Judged by their distances, some form H2PO4, H3PO4 and HPO4 groups.", "The crystal lies 7 meV per atom above another structure of this formula, a measured one (COD 1008175) in space group Fdd2. That structure has a formation energy of −1.964 eV per atom and 12.1 Å³ per atom, and is listed with 16 atoms in its primitive cell. On its own mesh of k-points, that structure's gap is 6.3 eV in r²SCAN.", "No moments survive from a start with parallel spins.", "The band gap is direct, at Γ. The valence bands are as high at a point near k = (0.19, −0.18, 0.27), to within 0.01 eV. Here k is in the reciprocal axes of the conventional cell."]}, "run_times": {"relaxation_and_ground_state": ["The learned potential PET-MAD, first guess at the structure, which DFT may not use (32 atoms): 15 s on 4 vCPUs (Intel Xeon).", "r²SCAN single point, 2 runs (32 atoms): 11 s (36 k-points, spin-polarised) and 18 s (108 k-points) on 16 vCPUs (AMD EPYC).", "r²SCAN relaxation (32 atoms, 36 k-points, 7 steps): 17 s on 16 vCPUs (AMD EPYC).", "r²SCAN single point with band energies, 2 runs (32 atoms, 36 k-points): 11 s (bands at 22 k-points) and 16 s (bands at 69 k-points) on 16 vCPUs (AMD EPYC).", "Together these used 20 vCPU-minutes."]}}